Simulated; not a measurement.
{"formula": "Ti3CrRh2", "space_group": "P4/mmm", "property": "plasma frequency and Fermi velocity", "method": {"name": "r²SCAN", "program": "The DFT code and BoltzTraP2 26.3.1", "known_error": "In our tests on 28 metals, its plasma frequencies missed the measured ones by 13% in the median and were mostly too high, most of all in the magnets Fe and FeSn, at 1.7 and 2.6 times the measured."}, "notes": ["BoltzTraP2 interpolated the bands from 528 irreducible k-points. The sums over the Fermi surface are at 300 K, without spin–orbit coupling. The plasma frequency is Drude's, unscreened. All electrons are taken to have one mean free path λ, which isn't calculated. Correlations that make electrons heavier are left out.", "These are the figures of the magnetic order that is given, and can change much with that order.", "The remaining notes are on the crystal's structure and ground state.", "r²SCAN puts the magnetic metals Cr, Fe and Co too low in energy beside many of their compounds, so one that has been made can seem unstable, most of all where that element is among its competing phases.", "r²SCAN can give a metal moments that are too large, or that the real one lacks, and can choose the wrong order."], "caution": "The crystal's structure or ground state is in some doubt; see the notes after the results.", "values": {"plasma_frequency_eV": 3.83, "rms_fermi_velocity_1e5_m_per_s": 3.6, "resistivity_times_mean_free_path_1e-16_ohm_m2": 12.8, "lowest_plasma_frequency_eV": 2.69, "highest_plasma_frequency_eV": 4.28, "resistivity_times_mean_free_path_along_best_axis_1e-16_ohm_m2": 10.4, "resistivity_times_mean_free_path_along_worst_axis_1e-16_ohm_m2": 24.0, "spin_polarisation_of_current_percent": -9}, "structure": {"cell": {"a": 3.068, "c": 9.204}, "sites": [["Ti", "1a", 0, 0, 0], ["Ti", "2g", 0, 0, 0.3417], ["Cr", "1d", 0.5, 0.5, 0.5], ["Rh", "2h", 0.5, 0.5, 0.1634]], "relaxed_in": "r²SCAN", "starting_structure": "a guess, made by putting other elements into a known structure and scaling its cell"}, "ground_state": {"method": "r²SCAN", "program": "dft", "energy_above_hull_meV_per_atom": 26, "magnetic_order": "ferromagnetic", "kind_of_order_is_decided_in_this_method": false}, "notes_on_the_results": {"notes": ["The plasma frequency is 4.28 eV in the ab plane and 2.69 along c, with a root mean square of 3.83.", "The resistivity times λ is 10.4 × 10⁻¹⁶ Ω m² in the ab plane and 24.0 along c, with a harmonic mean of 12.8.", "The mean plasma frequency is 2.59 eV for the majority spin and 2.82 eV for the minority spin, which add in squares. In these sums the two spins have 0.23 and 0.39 states per eV and atom, with root-mean-square velocities of 4.00 and 3.35 × 10⁵ m/s. With one relaxation time, the current's spin polarisation is 9%, in favour of the minority spin.", "The remaining notes are on the crystal's structure and ground state.", "Another structure of this formula, one built by analogy with a form of Ti₃CrCo₂, in space group Cmmm, lies 16 meV per atom below the crystal.", "The magnetic order is undecided, since the lowest states are too close to rank with confidence."]}, "run_times": {"this_property": ["r²SCAN single point with band energies (6 atoms, 1,024 k-points, bands at 98 k-points, spin-polarised): 24 s on 4 vCPUs (Intel Xeon).", "r²SCAN single point with band energies, 4 runs (6 atoms, 1,024 k-points, spin-polarised): from 10 s to 25 s (both of those: bands at 320 k-points) on 16 vCPUs, summing to 72 s.", "BoltzTraP2, band interpolation and Boltzmann transport, 3 runs (6 atoms, 14 bands): from 5 s (98 irreducible k-points) to 7 s (528 irreducible k-points) on 4 vCPUs (Intel Xeon), summing to 18 s.", "Together these used 22 vCPU-minutes."]}}